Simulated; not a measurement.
{"formula": "Cu2MgSiSeS3", "space_group": "Cm", "property": "point defect", "of": {"defect": "Mn on Mg's site"}, "method": {"name": "DD-RSH-CAM supercell at one k-point, with the atoms held where r²SCAN left them after a search in PBEsol, and corrected for its size", "program": "VASP 6.6.1, with our DFT code for the band gap and the permittivities, and pydefect 0.10.1 for the correction", "known_error": "Only four levels of V to Ni in semiconductors were checked, which were 0.5 eV from measured ones on average and up to 1.2."}, "notes": ["Charges from +3 to −3 were calculated, in a supercell of 48 atoms whose images lie 10.1 Å apart. There, at one mean-value k-point, away from Γ, VASP relaxed 42 defect structures with PBEsol, and then, with r²SCAN, the best at each charge that the defect held. A relaxation stops, often at its first step in the second functional, once it is predicted to gain under 4 meV more in the first or 8 meV in the second, and that gain is counted. One that runs out of steps may have up to 50 meV left. The size correction (after Kumagai and Oba) uses a static permittivity of 8.4 to 8.6 by axis.", "Only the nearest neighbours are listed, so longer bonds may be left out.", "The remaining notes are on the crystal's structure and ground state.", "r²SCAN puts Cu's and Ag's filled d levels too high, so such a compound's gap is typically 0.6 to 1.1 eV too narrow, and can close."], "caution": "Some of these results are doubtful; see the notes after them.", "values": {"host_band_gap_eV": 3.37, "stable_charges": null, "transition_levels": [{"charges": "+3/0", "above_valence_band_eV": null, "below_conduction_band_eV": null}]}, "structure": {"cell": {"a": 7.73, "b": 7.718, "c": 6.441, "beta": 126.28}, "sites": [["Cu", "4b", 0, 0.236, 0], ["Mg", "2a", 0.4921, 0, 0.4727], ["Si", "2a", 0.9837, 0, 0.4826], ["Se", "2a", 0.3494, 0, 0.746], ["S", "2a", 0.8867, 0, 0.7336], ["S", "4b", 0.3639, 0.2769, 0.234]], "relaxed_in": "r²SCAN", "starting_structure": "a calculated one from the Open Quantum Materials Database"}, "ground_state": {"method": "r²SCAN", "program": "our DFT code", "energy_above_hull_meV_per_atom": 15, "magnetic_order": "none"}, "notes_on_the_results": {"notes": ["VASP then ran DD-RSH-CAM on seven of the defect's structures and on the perfect cell, with the atoms held. Those are the states that were stable in r²SCAN or might become so, with any other spin that lay lowest in PBEsol but that neither of the two could hold, and the hybrid hasn't tested any other charge. The valence-band top is the perfect cell's highest level, moved by r²SCAN's step from its k-point to the true top, and the gap of 3.4 eV is DD-RSH-CAM's by our DFT code. DD-RSH-CAM's share of exact exchange falls from 100% at short range to 16% at long range, which is the inverse of the crystal's electronic permittivity, and is half way between at 0.4 Å. In our tests DD-RSH-CAM gives Cu₂O its measured gap, but makes those of CuCl, CuBr and CuI 0.5 to 0.8 eV too wide.", "As the Fermi level rises through the gap, the defect's charge seems to go from +3 to 0. (+3/0) isn't settled: at a charge of +2, a further electron may well be held like the one before it, but this method can't show by how much. The charge of 0 may not be stable at all, since the state at a charge of +1 may lie lower. No negative state was found to be stable in the gap (though the crossing (0/−1) lies only 0.45 eV inside the conduction band).", "Counting from the valence-band top, the study from r²SCAN's energies, in HSE06's gap of 2.7 eV, has no level in the gap.", "At a charge of +3, with four unpaired electrons and 61% of the atoms' spin on one Mn, it has 3 S at 2.35 to 2.39 Å and 1 Se at 2.46 Å, where Mg had 3 S at 2.47 Å and 1 Se at 2.57 Å. At a charge of 0, with five unpaired electrons and 99% of the atoms' spin on one Mn, it has 3 S at 2.46 Å and 1 Se at 2.58 Å, where Mg had 3 S at 2.47 Å and 1 Se at 2.57 Å.", "In DD-RSH-CAM some of the charge is in a band at a charge of +1, so that state is left out.", "At a charge of +3, DD-RSH-CAM leaves a force of 1.3 eV/Å, net of any in the perfect cell, on an atom, so that state might gain up to some tenths of an eV by relaxing.", "Where Mn has a partly filled d or f shell, its levels are less sure, since its structures and spins come from semilocal functionals, and a hybrid too can misplace such a shell. At a charge of +3 the host's own atoms have taken moments in the hybrid, which the runs without spin lack. That can make it far too stable, so these levels and energies can't be trusted.", "These further numbers aren't settled. By DD-RSH-CAM's own states, at +3, +1, 0, −1, −2 and −3, (+3/0) lies 0.12 eV above the valence-band top."]}, "run_times": {"this_property": ["Our DFT code, r²SCAN DFPT permittivity and Born charges with their ground state (8 atoms, 100 k-points, further k-points of its own for the field's response): 33 s on 16 vCPUs (AMD EPYC).", "Our DFT code, RPA@r²SCAN dielectric matrix at one q-point with its ground state (8 atoms, 4 k-points, 646 empty bands, 150 eV screening cutoff): 18 s on 16 vCPUs (AMD EPYC).", "Our DFT code, DD-RSH-CAM single point (8 atoms, 60 k-points): 59 s on 16 vCPUs (AMD EPYC).", "Our DFT code, DD-RSH-CAM's screened stand-in single point with band energies (8 atoms, 60 k-points, bands at 3 k-points): 82 s on 16 vCPUs (AMD EPYC).", "Our DFT code, r²SCAN single point (8 atoms, 60 k-points): 10 s on 4 vCPUs (AMD EPYC).", "Our DFT code, HSE06 single point with band energies (8 atoms, 60 k-points, bands at 3 k-points): 53 s on 16 vCPUs (AMD EPYC).", "Our DFT code, r²SCAN single point with band energies (8 atoms, 128 k-points, bands at 4 k-points): 16 s on 4 vCPUs (AMD EPYC).", "Our DFT code, r²SCAN DFPT Γ-point phonons, permittivity and Born charges with their ground state (8 atoms, 100 k-points, further k-points of its own for the field's response): 38 s on 16 vCPUs (AMD EPYC).", "pydefect, finite-size charge corrections, 54 runs: 2 to 4 s each on 4 vCPUs (AMD EPYC), summing to 2.2 min.", "Its runs, timed or not, include those on the perfect crystal, and the semilocal search for the defect's structures."]}}